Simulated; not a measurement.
{"material": "amorphous Hf₀.₈Ca₀.₂O₁.₈ on 4H-SiC", "family": "amorphous insulators on GaN and silicon carbide", "design": {"channel": "4H-SiC", "host": "Hf", "guest": "Ca", "share": 0.2, "nitrogen": 0}, "what": "one periodic stack of amorphous Hf₀.₈Ca₀.₂O₁.₈ and 4H-SiC(0001), with two interfaces", "formula": "Ca7Hf28C120H24O75Si120", "method": "Quenched from the melt with the learned potential PET-MAD, and partly relaxed in r²SCAN with the channel's inner planes held. The barriers use this stack's line-up, HSE06 edges for the channel, and dielectric-dependent PBE0 edges for the vibrating glass. The channel is two mirrored halves, whose backs are capped with hydrogen and face each other across a gap.", "check_against_measurements": {"summary": "Barriers for holes were compared with 18 photoemission values from three groups, mostly of simple oxides on GaN. A change of insulator within one group's values was 0.63 eV off, against 1.03 eV for predicting no change, but among the metal oxides alone it was hardly better than predicting no change. Barriers for electrons failed the same check (1.6 eV off, no better than no change), and oxynitrides, the interface's own dipole and the other properties are unchecked.", "properties": {"barrier for holes": {"bar": "missed, with an error in a change of 0.63 eV, where 0.5 was allowed and predicting no change gives 1.03", "least_change_taken_as_resolved": "0.65 eV"}}, "failed": {"barrier for electrons": "an error in a change of 1.63 eV, against a bar of 0.50 and 1.60 for predicting no change"}}, "known_limit": "Against 12 measured cases on GaN and SiC, ten of this method's conduction edges were within about 0.8 eV, as often high as low. MgO's was about 3 eV too low, and that of an oxide of Al and Ti 1.5 eV too high. So a change in the barrier for electrons between insulators was no better than predicting none.", "caveats": ["By our own rule, a cell is partly crystallised if its cations' strongest Bragg peak is over half a perfect crystal's. Glassy ones have 0.15 to 0.4 of it, and some lie between.", "The hybrid's gaps of these glasses can miss those of real films by about 2 eV either way. Silica's is 9.9 eV against a measured 8.9 (Afanas'ev and Stesmans, 2000), and MgO's barriers on GaN are 2.3 eV for holes and 0.1 for electrons, against a measured 1.2 and 2.8 (Supardan and colleagues, 2019)."], "against_photoemission": "This very pair wasn't compared. In the check's HfO₂ on 4H-SiC, the insulator's conduction edge over the channel's valence edge is 0.23 eV above one group's measured value, and the barrier for holes is 0.57 eV above one group's measured value. This design may miss by another amount.", "quench_ps": 13.8, "partly_crystallised": false, "strongest_bragg_peak_of_the_cations": 0.212, "barriers_ev": {"electrons": 0.549, "holes": 2.551}, "r2scan_gap_at_one_k_point_ev": 2.659, "largest_force_left_ev_angstrom": 0.126, "structure_from_learned_potential": {"lattice_angstrom": [[9.228, 5.328, 0.0], [-9.228, 5.328, 0.0], [0.0, 0.0, 45.188]], "sites_fractional": [["Si", 0.9976, 0.5003, 0.6062], ["Si", 0.1638, 0.8335, 0.606], ["Si", 0.9995, 0.9942, 0.608], ["Si", 0.1638, 0.3343, 0.6074], ["Si", 0.3334, 0.6676, 0.6069], ["Si", 0.3371, 0.1706, 0.6073], ["Si", 0.501, 0.5042, 0.6074], ["Si", 0.6665, 0.8388, 0.606], ["Si", 0.4969, 0.0001, 0.6062], ["Si", 0.6679, 0.3356, 0.6056], ["Si", 0.8317, 0.6667, 0.6063], ["Si", 0.8316, 0.1655, 0.606], ["C", 0.1665, 0.6671, 0.593], ["C", 0.3315, 0.0014, 0.5927], ["C", 0.1662, 0.1668, 0.5946], ["C", 0.3315, 0.4997, 0.5936], ["C", 0.4982, 0.8344, 0.5923], ["C", 0.5005, 0.337, 0.5928], ["C", 0.6662, 0.6701, 0.5929], ["C", 0.836, 0.0011, 0.593], ["C", 0.6651, 0.1655, 0.5925], ["C", 0.8331, 0.5015, 0.5922], ["C", 0.9987, 0.832, 0.592], ["C", 0.9984, 0.3331, 0.5926], ["Si", 0.1667, 0.6667, 0.5509], ["Si", 0.3329, 0.0004, 0.5508], ["Si", 0.1665, 0.1666, 0.5516], ["Si", 0.3328, 0.4998, 0.5512], ["Si", 0.4995, 0.8334, 0.5506], ["Si", 0.4999, 0.3341, 0.5509], ["Si", 0.6665, 0.6672, 0.551], ["Si", 0.8341, 0.0001, 0.5509], ["Si", 0.6663, 0.1662, 0.5507], ["Si", 0.8334, 0.5004, 0.5506], ["Si", 0.9997, 0.8332, 0.5506], ["Si", 0.9998, 0.3332, 0.5508], ["C", 0.1667, 0.5, 0.5369], ["C", 0.3333, 0.8333, 0.5369], ["C", 0.1667, 1.0, 0.5369], ["C", 0.3333, 0.3333, 0.5369], ["C", 0.5, 0.6667, 0.5369], ["C", 0.5, 0.1667, 0.5369], ["C", 0.6667, 0.5, 0.5369], ["C", 0.8333, 0.8333, 0.5369], ["C", 0.6667, 1.0, 0.5369], ["C", 0.8333, 0.3333, 0.5369], ["C", 0.0, 0.6667, 0.5369], ["C", 0.0, 0.1667, 0.5369], ["Si", 0.1667, 0.5, 0.495], ["Si", 0.3333, 0.8333, 0.495], ["Si", 0.1667, 1.0, 0.495], ["Si", 0.3333, 0.3333, 0.495], ["Si", 0.5, 0.6667, 0.495], ["Si", 0.5, 0.1667, 0.495], ["Si", 0.6667, 0.5, 0.495], ["Si", 0.8333, 0.8333, 0.495], ["Si", 0.6667, 1.0, 0.495], ["Si", 0.8333, 0.3333, 0.495], ["Si", 0.0, 0.6667, 0.495], ["Si", 0.0, 0.1667, 0.495], ["C", 0.1667, 0.6667, 0.481], ["C", 0.3333, 0.0, 0.481], ["C", 0.1667, 0.1667, 0.481], ["C", 0.3333, 0.5, 0.481], ["C", 0.5, 0.8333, 0.481], ["C", 0.5, 0.3333, 0.481], ["C", 0.6667, 0.6667, 0.481], ["C", 0.8333, 0.0, 0.481], ["C", 0.6667, 0.1667, 0.481], ["C", 0.8333, 0.5, 0.481], ["C", 0.0, 0.8333, 0.481], ["C", 0.0, 0.3333, 0.481], ["Si", 0.1667, 0.6667, 0.4393], ["Si", 0.3333, 0.0, 0.4393], ["Si", 0.1667, 0.1667, 0.4393], ["Si", 0.3333, 0.5, 0.4393], ["Si", 0.5, 0.8333, 0.4393], ["Si", 0.5, 0.3333, 0.4393], ["Si", 0.6667, 0.6667, 0.4393], ["Si", 0.8333, 0.0, 0.4393], ["Si", 0.6667, 0.1667, 0.4393], ["Si", 0.8333, 0.5, 0.4393], ["Si", 0.0, 0.8333, 0.4393], ["Si", 0.0, 0.3333, 0.4393], ["C", 1.0, 0.5, 0.4255], ["C", 0.1667, 0.8333, 0.4255], ["C", 0.0, 0.0, 0.4255], ["C", 0.1667, 0.3333, 0.4255], ["C", 0.3333, 0.6667, 0.4255], ["C", 0.3333, 0.1667, 0.4255], ["C", 0.5, 0.5, 0.4255], ["C", 0.6667, 0.8333, 0.4255], ["C", 0.5, 1.0, 0.4255], ["C", 0.6667, 0.3333, 0.4255], ["C", 0.8333, 0.6667, 0.4255], ["C", 0.8333, 0.1667, 0.4255], ["Si", 1.0, 0.5, 0.3836], ["Si", 0.1667, 0.8333, 0.3836], ["Si", 0.0, 0.0, 0.3836], ["Si", 0.1667, 0.3333, 0.3836], ["Si", 0.3333, 0.6667, 0.3836], ["Si", 0.3333, 0.1667, 0.3836], ["Si", 0.5, 0.5, 0.3836], ["Si", 0.6667, 0.8333, 0.3836], ["Si", 0.5, 1.0, 0.3836], ["Si", 0.6667, 0.3333, 0.3836], ["Si", 0.8333, 0.6667, 0.3836], ["Si", 0.8333, 0.1667, 0.3836], ["C", 0.1667, 0.6667, 0.3696], ["C", 0.3333, 0.0, 0.3696], ["C", 0.1667, 0.1667, 0.3696], ["C", 0.3333, 0.5, 0.3696], ["C", 0.5, 0.8333, 0.3696], ["C", 0.5, 0.3333, 0.3696], ["C", 0.6667, 0.6667, 0.3696], ["C", 0.8333, 0.0, 0.3696], ["C", 0.6667, 0.1667, 0.3696], ["C", 0.8333, 0.5, 0.3696], ["C", 0.0, 0.8333, 0.3696], ["C", 0.0, 0.3333, 0.3696], ["H", 0.1667, 0.6667, 0.3459], ["H", 0.3333, 0.0, 0.3459], ["H", 0.1667, 0.1667, 0.3459], ["H", 0.3333, 0.5, 0.3459], ["H", 0.5, 0.8333, 0.3459], ["H", 0.5, 0.3333, 0.3459], ["H", 0.6667, 0.6667, 0.3459], ["H", 0.8333, 0.0, 0.3459], ["H", 0.6667, 0.1667, 0.3459], ["H", 0.8333, 0.5, 0.3459], ["H", 0.0, 0.8333, 0.3459], ["H", 0.0, 0.3333, 0.3459], ["Si", 0.0017, 0.506, 0.9977], ["Si", 0.1685, 0.8379, 0.0005], ["Si", 0.9968, 0.0017, 0.9997], ["Si", 0.1658, 0.3344, 0.9981], ["Si", 0.3322, 0.6691, 0.9994], ["Si", 0.3319, 0.1687, 0.9994], ["Si", 0.4973, 0.5037, 0.9988], ["Si", 0.6652, 0.8352, 0.9997], ["Si", 0.4985, 0.0011, 0.9999], ["Si", 0.666, 0.3322, 0.0003], ["Si", 0.8318, 0.6688, 0.0013], ["Si", 0.8308, 0.168, 0.9975], ["C", 0.1664, 0.6691, 0.0136], ["C", 0.3337, 0.0042, 0.014], ["C", 0.1656, 0.1682, 0.0129], ["C", 0.3309, 0.5008, 0.0132], ["C", 0.4991, 0.8348, 0.0135], ["C", 0.4993, 0.3364, 0.0129], ["C", 0.6637, 0.6677, 0.0139], ["C", 0.831, 0.0016, 0.0136], ["C", 0.6656, 0.167, 0.0138], ["C", 0.8332, 0.5005, 0.013], ["C", 0.9999, 0.8361, 0.014], ["C", 1.0, 0.3369, 0.0118], ["Si", 0.1664, 0.6665, 0.0554], ["Si", 0.3335, 0.001, 0.0557], ["Si", 0.1664, 0.167, 0.0553], ["Si", 0.3326, 0.4999, 0.0552], ["Si", 0.5, 0.8337, 0.0555], ["Si", 0.4998, 0.3339, 0.0553], ["Si", 0.6657, 0.6667, 0.0557], ["Si", 0.8327, 0.0004, 0.0553], ["Si", 0.6667, 0.1665, 0.0555], ["Si", 0.8336, 0.4997, 0.0554], ["Si", 0.0001, 0.8341, 0.0557], ["Si", 0.0002, 0.3342, 0.0546], ["C", 0.1667, 0.5, 0.0695], ["C", 0.3333, 0.8333, 0.0695], ["C", 0.1667, 1.0, 0.0695], ["C", 0.3333, 0.3333, 0.0695], ["C", 0.5, 0.6667, 0.0695], ["C", 0.5, 0.1667, 0.0695], ["C", 0.6667, 0.5, 0.0695], ["C", 0.8333, 0.8333, 0.0695], ["C", 0.6667, 1.0, 0.0695], ["C", 0.8333, 0.3333, 0.0695], ["C", 0.0, 0.6667, 0.0695], ["C", 0.0, 0.1667, 0.0695], ["Si", 0.1667, 0.5, 0.1114], ["Si", 0.3333, 0.8333, 0.1114], ["Si", 0.1667, 1.0, 0.1114], ["Si", 0.3333, 0.3333, 0.1114], ["Si", 0.5, 0.6667, 0.1114], ["Si", 0.5, 0.1667, 0.1114], ["Si", 0.6667, 0.5, 0.1114], ["Si", 0.8333, 0.8333, 0.1114], ["Si", 0.6667, 1.0, 0.1114], ["Si", 0.8333, 0.3333, 0.1114], ["Si", 0.0, 0.6667, 0.1114], ["Si", 0.0, 0.1667, 0.1114], ["C", 0.1667, 0.6667, 0.1254], ["C", 0.3333, 0.0, 0.1254], ["C", 0.1667, 0.1667, 0.1254], ["C", 0.3333, 0.5, 0.1254], ["C", 0.5, 0.8333, 0.1254], ["C", 0.5, 0.3333, 0.1254], ["C", 0.6667, 0.6667, 0.1254], ["C", 0.8333, 0.0, 0.1254], ["C", 0.6667, 0.1667, 0.1254], ["C", 0.8333, 0.5, 0.1254], ["C", 0.0, 0.8333, 0.1254], ["C", 0.0, 0.3333, 0.1254], ["Si", 0.1667, 0.6667, 0.1672], ["Si", 0.3333, 0.0, 0.1672], ["Si", 0.1667, 0.1667, 0.1672], ["Si", 0.3333, 0.5, 0.1672], ["Si", 0.5, 0.8333, 0.1672], ["Si", 0.5, 0.3333, 0.1672], ["Si", 0.6667, 0.6667, 0.1672], ["Si", 0.8333, 0.0, 0.1672], ["Si", 0.6667, 0.1667, 0.1672], ["Si", 0.8333, 0.5, 0.1672], ["Si", 0.0, 0.8333, 0.1672], ["Si", 0.0, 0.3333, 0.1672], ["C", 1.0, 0.5, 0.181], ["C", 0.1667, 0.8333, 0.181], ["C", 0.0, 0.0, 0.181], ["C", 0.1667, 0.3333, 0.181], ["C", 0.3333, 0.6667, 0.181], ["C", 0.3333, 0.1667, 0.181], ["C", 0.5, 0.5, 0.181], ["C", 0.6667, 0.8333, 0.181], ["C", 0.5, 1.0, 0.181], ["C", 0.6667, 0.3333, 0.181], ["C", 0.8333, 0.6667, 0.181], ["C", 0.8333, 0.1667, 0.181], ["Si", 1.0, 0.5, 0.2229], ["Si", 0.1667, 0.8333, 0.2229], ["Si", 0.0, 0.0, 0.2229], ["Si", 0.1667, 0.3333, 0.2229], ["Si", 0.3333, 0.6667, 0.2229], ["Si", 0.3333, 0.1667, 0.2229], ["Si", 0.5, 0.5, 0.2229], ["Si", 0.6667, 0.8333, 0.2229], ["Si", 0.5, 1.0, 0.2229], ["Si", 0.6667, 0.3333, 0.2229], ["Si", 0.8333, 0.6667, 0.2229], ["Si", 0.8333, 0.1667, 0.2229], ["C", 0.1667, 0.6667, 0.2368], ["C", 0.3333, 0.0, 0.2368], ["C", 0.1667, 0.1667, 0.2368], ["C", 0.3333, 0.5, 0.2368], ["C", 0.5, 0.8333, 0.2368], ["C", 0.5, 0.3333, 0.2368], ["C", 0.6667, 0.6667, 0.2368], ["C", 0.8333, 0.0, 0.2368], ["C", 0.6667, 0.1667, 0.2368], ["C", 0.8333, 0.5, 0.2368], ["C", 0.0, 0.8333, 0.2368], ["C", 0.0, 0.3333, 0.2368], ["H", 0.1667, 0.6667, 0.2605], ["H", 0.3333, 0.0, 0.2605], ["H", 0.1667, 0.1667, 0.2605], ["H", 0.3333, 0.5, 0.2605], ["H", 0.5, 0.8333, 0.2605], ["H", 0.5, 0.3333, 0.2605], ["H", 0.6667, 0.6667, 0.2605], ["H", 0.8333, 0.0, 0.2605], ["H", 0.6667, 0.1667, 0.2605], ["H", 0.8333, 0.5, 0.2605], ["H", 0.0, 0.8333, 0.2605], ["H", 0.0, 0.3333, 0.2605], ["Hf", 0.1186, 0.0232, 0.8009], ["O", 0.837, 0.6705, 0.6422], ["O", 0.2701, 0.9415, 0.8042], ["O", 0.1593, 0.8289, 0.6429], ["O", 0.9191, 0.9739, 0.9037], ["Hf", 0.6599, 0.1597, 0.7354], ["Hf", 0.0667, 0.9342, 0.8841], ["O", 0.1785, 0.8436, 0.9645], ["O", 0.6591, 0.6798, 0.915], ["O", 0.3861, 0.5103, 0.8376], ["O", 0.9109, 0.9822, 0.7921], ["O", 0.0323, 0.5539, 0.8932], ["Hf", 0.216, 0.57, 0.8736], ["O", 0.4982, 0.332, 0.9174], ["O", 0.1139, 0.3602, 0.8633], ["O", 0.7589, 0.7293, 0.7535], ["Hf", 0.6574, 0.5097, 0.7279], ["O", 0.5512, 0.0519, 0.8432], ["O", 0.2659, 0.2494, 0.8076], ["O", 0.1042, 0.6121, 0.8373], ["O", 0.7177, 0.5455, 0.8176], ["O", 0.0838, 0.96, 0.7027], ["O", 0.6659, 0.3311, 0.6412], ["O", 0.3373, 0.6755, 0.9632], ["O", 0.7827, 0.386, 0.7387], ["Hf", 0.5261, 0.1994, 0.6705], ["O", 0.1505, 0.3334, 0.6447], ["O", 0.2609, 0.9456, 0.8901], ["O", 0.8284, 0.168, 0.9622], ["O", 0.5454, 0.3255, 0.7039], ["O", 0.453, 0.0494, 0.7513], ["Hf", 0.5045, 0.1661, 0.9387], ["Hf", 0.7558, 0.3923, 0.7902], ["Hf", 0.7489, 0.01, 0.6801], ["O", 0.7699, 0.8273, 0.6893], ["Hf", 0.4383, 0.9238, 0.8821], ["O", 0.5643, 0.9058, 0.7926], ["Hf", 0.2406, 0.2791, 0.8569], ["O", 0.2038, 0.2052, 0.8999], ["O", 0.933, 0.7582, 0.8602], ["Ca", 0.7212, 0.5047, 0.9304], ["O", 0.4835, 0.9987, 0.6429], ["Ca", 0.1664, 0.1564, 0.6726], ["O", 0.3003, 0.679, 0.7877], ["O", 0.3406, 0.1779, 0.9621], ["Ca", 0.7699, 0.0398, 0.8207], ["O", 0.6627, 0.8251, 0.9627], ["O", 0.462, 0.3396, 0.8541], ["Ca", 0.92, 0.9687, 0.7365], ["Ca", 0.5489, 0.764, 0.745], ["Hf", 0.605, 0.2686, 0.8583], ["O", 0.4924, 0.0075, 0.9637], ["Hf", 0.4746, 0.4102, 0.8069], ["O", 0.356, 0.5189, 0.9045], ["Hf", 0.5608, 0.6819, 0.673], ["O", 0.8613, 0.624, 0.7065], ["O", 0.719, 0.0093, 0.7293], ["O", 0.6595, 0.3214, 0.9633], ["O", 0.3708, 0.0133, 0.6937], ["Ca", 0.6196, 0.6075, 0.868], ["O", 0.3801, 0.7544, 0.8531], ["Hf", 0.3256, 0.8273, 0.6704], ["O", 0.9937, 0.4888, 0.6423], ["Hf", 0.7816, 0.746, 0.7977], ["O", 0.3527, 0.179, 0.6438], ["Hf", 0.1375, 0.711, 0.7969], ["O", 0.5703, 0.8834, 0.9053], ["O", 0.5628, 0.142, 0.8965], ["O", 0.1737, 0.326, 0.9614], ["O", 0.8029, 0.3627, 0.8348], ["O", 0.4932, 0.8149, 0.6918], ["Hf", 0.2361, 0.9498, 0.7302], ["O", 0.1613, 0.047, 0.757], ["O", 0.832, 0.1636, 0.6428], ["O", 0.296, 0.7265, 0.9089], ["O", 0.9834, 0.9988, 0.9635], ["O", 0.5929, 0.4147, 0.7679], ["O", 0.7121, 0.1866, 0.7809], ["O", 0.9921, 0.7936, 0.8005], ["Hf", 0.8392, 0.832, 0.9373], ["O", 0.9836, 0.7685, 0.9181], ["Hf", 0.4852, 0.0417, 0.798], ["O", 0.0034, 0.9743, 0.6442], ["Hf", 0.3352, 0.3497, 0.932], ["O", 0.3428, 0.6791, 0.6435], ["O", 0.4865, 0.5069, 0.9621], ["Hf", 0.4861, 0.7108, 0.9308], ["O", 0.7274, 0.4606, 0.8808], ["O", 0.663, 0.8565, 0.6422], ["O", 0.6772, 0.7938, 0.8309], ["O", 0.5268, 0.5781, 0.7116], ["Ca", 0.9806, 0.1817, 0.93], ["Hf", 0.4576, 0.7074, 0.8154], ["O", 0.0466, 0.4496, 0.706], ["Hf", 0.9952, 0.572, 0.7291], ["O", 0.1396, 0.745, 0.6957], ["Hf", 0.119, 0.6979, 0.9333], ["O", 0.5279, 0.6075, 0.7869], ["O", 0.1488, 0.7606, 0.7508], ["O", 0.5067, 0.5239, 0.6434], ["O", 0.1063, 0.0632, 0.8466], ["O", 0.6843, 0.1639, 0.69], ["O", 0.9644, 0.5335, 0.7773], ["Hf", 0.9925, 0.3393, 0.6687], ["O", 0.0101, 0.5304, 0.961], ["Hf", 0.9765, 0.7903, 0.6737], ["Hf", 0.9163, 0.5659, 0.8589], ["O", 0.5408, 0.2493, 0.8112], ["O", 0.8278, 0.6741, 0.9654], ["O", 0.9546, 0.1487, 0.691]]}, "structure_after_r2scan": {"lattice_angstrom": [[9.228, 5.328, 0.0], [-9.228, 5.328, 0.0], [0.0, 0.0, 45.188]], "sites_fractional": [["Si", 0.9981, 0.4986, 0.6063], ["Si", 0.1642, 0.8311, 0.6064], ["Si", 0.9999, 0.9925, 0.6082], ["Si", 0.1654, 0.3325, 0.6072], ["Si", 0.3322, 0.665, 0.6063], ["Si", 0.3381, 0.1682, 0.6076], ["Si", 0.5011, 0.5022, 0.6075], ["Si", 0.667, 0.8361, 0.6062], ["Si", 0.4975, 0.9973, 0.6062], ["Si", 0.6685, 0.3338, 0.606], ["Si", 0.8317, 0.6649, 0.6067], ["Si", 0.8325, 0.1637, 0.6059], ["C", 0.1658, 0.6654, 0.5928], ["C", 0.3319, 0.9992, 0.593], ["C", 0.1671, 0.1649, 0.5948], ["C", 0.3322, 0.498, 0.5934], ["C", 0.4992, 0.8324, 0.5925], ["C", 0.5012, 0.3353, 0.5931], ["C", 0.6665, 0.6681, 0.5931], ["C", 0.8359, 0.9991, 0.5931], ["C", 0.6657, 0.1641, 0.5928], ["C", 0.8333, 0.4999, 0.5925], ["C", 0.999, 0.8302, 0.5924], ["C", 0.9993, 0.3317, 0.5927], ["Si", 0.1662, 0.6664, 0.5509], ["Si", 0.3328, 0.9998, 0.551], ["Si", 0.1667, 0.1662, 0.5516], ["Si", 0.333, 0.4993, 0.5511], ["Si", 0.4998, 0.8331, 0.5507], ["Si", 0.5, 0.3339, 0.5511], ["Si", 0.6666, 0.6669, 0.551], ["Si", 0.8341, 0.9996, 0.551], ["Si", 0.6663, 0.1659, 0.5508], ["Si", 0.8334, 0.5002, 0.5508], ["Si", 0.9998, 0.8327, 0.5508], ["Si", 0.9999, 0.333, 0.5508], ["C", 0.1667, 0.5, 0.5369], ["C", 0.3333, 0.8333, 0.5369], ["C", 0.1667, 1.0, 0.5369], ["C", 0.3333, 0.3333, 0.5369], ["C", 0.5, 0.6667, 0.5369], ["C", 0.5, 0.1667, 0.5369], ["C", 0.6667, 0.5, 0.5369], ["C", 0.8333, 0.8333, 0.5369], ["C", 0.6667, 1.0, 0.5369], ["C", 0.8333, 0.3333, 0.5369], ["C", 0.0, 0.6667, 0.5369], ["C", 0.0, 0.1667, 0.5369], ["Si", 0.1667, 0.5, 0.495], ["Si", 0.3333, 0.8333, 0.495], ["Si", 0.1667, 1.0, 0.495], ["Si", 0.3333, 0.3333, 0.495], ["Si", 0.5, 0.6667, 0.495], ["Si", 0.5, 0.1667, 0.495], ["Si", 0.6667, 0.5, 0.495], ["Si", 0.8333, 0.8333, 0.495], ["Si", 0.6667, 1.0, 0.495], ["Si", 0.8333, 0.3333, 0.495], ["Si", 0.0, 0.6667, 0.495], ["Si", 0.0, 0.1667, 0.495], ["C", 0.1667, 0.6667, 0.481], ["C", 0.3333, 0.0, 0.481], ["C", 0.1667, 0.1667, 0.481], ["C", 0.3333, 0.5, 0.481], ["C", 0.5, 0.8333, 0.481], ["C", 0.5, 0.3333, 0.481], ["C", 0.6667, 0.6667, 0.481], ["C", 0.8333, 0.0, 0.481], ["C", 0.6667, 0.1667, 0.481], ["C", 0.8333, 0.5, 0.481], ["C", 0.0, 0.8333, 0.481], ["C", 0.0, 0.3333, 0.481], ["Si", 0.1667, 0.6667, 0.4393], ["Si", 0.3333, 0.0, 0.4393], ["Si", 0.1667, 0.1667, 0.4393], ["Si", 0.3333, 0.5, 0.4393], ["Si", 0.5, 0.8333, 0.4393], ["Si", 0.5, 0.3333, 0.4393], ["Si", 0.6667, 0.6667, 0.4393], ["Si", 0.8333, 0.0, 0.4393], ["Si", 0.6667, 0.1667, 0.4393], ["Si", 0.8333, 0.5, 0.4393], ["Si", 0.0, 0.8333, 0.4393], ["Si", 0.0, 0.3333, 0.4393], ["C", 1.0, 0.5, 0.4255], ["C", 0.1667, 0.8333, 0.4255], ["C", 0.0, 0.0, 0.4255], ["C", 0.1667, 0.3333, 0.4255], ["C", 0.3333, 0.6667, 0.4255], ["C", 0.3333, 0.1667, 0.4255], ["C", 0.5, 0.5, 0.4255], ["C", 0.6667, 0.8333, 0.4255], ["C", 0.5, 1.0, 0.4255], ["C", 0.6667, 0.3333, 0.4255], ["C", 0.8333, 0.6667, 0.4255], ["C", 0.8333, 0.1667, 0.4255], ["Si", 1.0, 0.5, 0.3836], ["Si", 0.1667, 0.8333, 0.3836], ["Si", 0.0, 0.0, 0.3836], ["Si", 0.1667, 0.3333, 0.3836], ["Si", 0.3333, 0.6667, 0.3836], ["Si", 0.3333, 0.1667, 0.3836], ["Si", 0.5, 0.5, 0.3836], ["Si", 0.6667, 0.8333, 0.3836], ["Si", 0.5, 1.0, 0.3836], ["Si", 0.6667, 0.3333, 0.3836], ["Si", 0.8333, 0.6667, 0.3836], ["Si", 0.8333, 0.1667, 0.3836], ["C", 0.1667, 0.6667, 0.3696], ["C", 0.3333, 0.0, 0.3696], ["C", 0.1667, 0.1667, 0.3696], ["C", 0.3333, 0.5, 0.3696], ["C", 0.5, 0.8333, 0.3696], ["C", 0.5, 0.3333, 0.3696], ["C", 0.6667, 0.6667, 0.3696], ["C", 0.8333, 0.0, 0.3696], ["C", 0.6667, 0.1667, 0.3696], ["C", 0.8333, 0.5, 0.3696], ["C", 0.0, 0.8333, 0.3696], ["C", 0.0, 0.3333, 0.3696], ["H", 0.1667, 0.6667, 0.3459], ["H", 0.3333, 0.0, 0.3459], ["H", 0.1667, 0.1667, 0.3459], ["H", 0.3333, 0.5, 0.3459], ["H", 0.5, 0.8333, 0.3459], ["H", 0.5, 0.3333, 0.3459], ["H", 0.6667, 0.6667, 0.3459], ["H", 0.8333, 0.0, 0.3459], ["H", 0.6667, 0.1667, 0.3459], ["H", 0.8333, 0.5, 0.3459], ["H", 0.0, 0.8333, 0.3459], ["H", 0.0, 0.3333, 0.3459], ["Si", 0.0023, 0.5054, 0.9978], ["Si", 0.1692, 0.8367, 0.0007], ["Si", 0.9973, 0.9993, 0.0001], ["Si", 0.1677, 0.3331, 0.998], ["Si", 0.3322, 0.668, 0.9996], ["Si", 0.3338, 0.1671, 0.9998], ["Si", 0.4982, 0.5039, 0.9993], ["Si", 0.6673, 0.8339, 0.0001], ["Si", 0.5003, 0.0001, 0.0003], ["Si", 0.6675, 0.3302, 0.0009], ["Si", 0.8316, 0.6658, 0.002], ["Si", 0.8331, 0.1675, 0.9976], ["C", 0.1668, 0.6681, 0.0136], ["C", 0.3348, 0.0028, 0.0142], ["C", 0.1666, 0.1666, 0.0128], ["C", 0.3312, 0.5003, 0.0132], ["C", 0.5, 0.8332, 0.0133], ["C", 0.5006, 0.3359, 0.0128], ["C", 0.6648, 0.6668, 0.0143], ["C", 0.8324, 0.001, 0.0137], ["C", 0.6674, 0.1654, 0.0142], ["C", 0.8341, 0.4988, 0.0134], ["C", 0.0004, 0.8342, 0.0141], ["C", 0.0019, 0.3367, 0.0115], ["Si", 0.1664, 0.6662, 0.0554], ["Si", 0.3336, 0.0008, 0.0558], ["Si", 0.1666, 0.1666, 0.0552], ["Si", 0.3324, 0.4998, 0.0552], ["Si", 0.5002, 0.8333, 0.0555], ["Si", 0.5, 0.3339, 0.0553], ["Si", 0.6657, 0.6665, 0.0559], ["Si", 0.8328, 0.0002, 0.0554], ["Si", 0.6671, 0.1661, 0.0556], ["Si", 0.8338, 0.4992, 0.0556], ["Si", 0.0003, 0.8338, 0.0558], ["Si", 0.0006, 0.3343, 0.0545], ["C", 0.1667, 0.5, 0.0695], ["C", 0.3333, 0.8333, 0.0695], ["C", 0.1667, 1.0, 0.0695], ["C", 0.3333, 0.3333, 0.0695], ["C", 0.5, 0.6667, 0.0695], ["C", 0.5, 0.1667, 0.0695], ["C", 0.6667, 0.5, 0.0695], ["C", 0.8333, 0.8333, 0.0695], ["C", 0.6667, 1.0, 0.0695], ["C", 0.8333, 0.3333, 0.0695], ["C", 0.0, 0.6667, 0.0695], ["C", 0.0, 0.1667, 0.0695], ["Si", 0.1667, 0.5, 0.1114], ["Si", 0.3333, 0.8333, 0.1114], ["Si", 0.1667, 1.0, 0.1114], ["Si", 0.3333, 0.3333, 0.1114], ["Si", 0.5, 0.6667, 0.1114], ["Si", 0.5, 0.1667, 0.1114], ["Si", 0.6667, 0.5, 0.1114], ["Si", 0.8333, 0.8333, 0.1114], ["Si", 0.6667, 1.0, 0.1114], ["Si", 0.8333, 0.3333, 0.1114], ["Si", 0.0, 0.6667, 0.1114], ["Si", 0.0, 0.1667, 0.1114], ["C", 0.1667, 0.6667, 0.1254], ["C", 0.3333, 0.0, 0.1254], ["C", 0.1667, 0.1667, 0.1254], ["C", 0.3333, 0.5, 0.1254], ["C", 0.5, 0.8333, 0.1254], ["C", 0.5, 0.3333, 0.1254], ["C", 0.6667, 0.6667, 0.1254], ["C", 0.8333, 0.0, 0.1254], ["C", 0.6667, 0.1667, 0.1254], ["C", 0.8333, 0.5, 0.1254], ["C", 0.0, 0.8333, 0.1254], ["C", 0.0, 0.3333, 0.1254], ["Si", 0.1667, 0.6667, 0.1672], ["Si", 0.3333, 0.0, 0.1672], ["Si", 0.1667, 0.1667, 0.1672], ["Si", 0.3333, 0.5, 0.1672], ["Si", 0.5, 0.8333, 0.1672], ["Si", 0.5, 0.3333, 0.1672], ["Si", 0.6667, 0.6667, 0.1672], ["Si", 0.8333, 0.0, 0.1672], ["Si", 0.6667, 0.1667, 0.1672], ["Si", 0.8333, 0.5, 0.1672], ["Si", 0.0, 0.8333, 0.1672], ["Si", 0.0, 0.3333, 0.1672], ["C", 1.0, 0.5, 0.181], ["C", 0.1667, 0.8333, 0.181], ["C", 0.0, 0.0, 0.181], ["C", 0.1667, 0.3333, 0.181], ["C", 0.3333, 0.6667, 0.181], ["C", 0.3333, 0.1667, 0.181], ["C", 0.5, 0.5, 0.181], ["C", 0.6667, 0.8333, 0.181], ["C", 0.5, 1.0, 0.181], ["C", 0.6667, 0.3333, 0.181], ["C", 0.8333, 0.6667, 0.181], ["C", 0.8333, 0.1667, 0.181], ["Si", 1.0, 0.5, 0.2229], ["Si", 0.1667, 0.8333, 0.2229], ["Si", 0.0, 0.0, 0.2229], ["Si", 0.1667, 0.3333, 0.2229], ["Si", 0.3333, 0.6667, 0.2229], ["Si", 0.3333, 0.1667, 0.2229], ["Si", 0.5, 0.5, 0.2229], ["Si", 0.6667, 0.8333, 0.2229], ["Si", 0.5, 1.0, 0.2229], ["Si", 0.6667, 0.3333, 0.2229], ["Si", 0.8333, 0.6667, 0.2229], ["Si", 0.8333, 0.1667, 0.2229], ["C", 0.1667, 0.6667, 0.2368], ["C", 0.3333, 0.0, 0.2368], ["C", 0.1667, 0.1667, 0.2368], ["C", 0.3333, 0.5, 0.2368], ["C", 0.5, 0.8333, 0.2368], ["C", 0.5, 0.3333, 0.2368], ["C", 0.6667, 0.6667, 0.2368], ["C", 0.8333, 0.0, 0.2368], ["C", 0.6667, 0.1667, 0.2368], ["C", 0.8333, 0.5, 0.2368], ["C", 0.0, 0.8333, 0.2368], ["C", 0.0, 0.3333, 0.2368], ["H", 0.1667, 0.6667, 0.2605], ["H", 0.3333, 0.0, 0.2605], ["H", 0.1667, 0.1667, 0.2605], ["H", 0.3333, 0.5, 0.2605], ["H", 0.5, 0.8333, 0.2605], ["H", 0.5, 0.3333, 0.2605], ["H", 0.6667, 0.6667, 0.2605], ["H", 0.8333, 0.0, 0.2605], ["H", 0.6667, 0.1667, 0.2605], ["H", 0.8333, 0.5, 0.2605], ["H", 0.0, 0.8333, 0.2605], ["H", 0.0, 0.3333, 0.2605], ["Hf", 0.1317, 0.9999, 0.8024], ["O", 0.8342, 0.668, 0.6429], ["O", 0.2848, 0.9215, 0.8058], ["O", 0.1605, 0.8257, 0.6435], ["O", 0.9356, 0.9631, 0.9042], ["Hf", 0.6615, 0.1463, 0.7344], ["Hf", 0.077, 0.9136, 0.8864], ["O", 0.1832, 0.8431, 0.9647], ["O", 0.6666, 0.6715, 0.9159], ["O", 0.3977, 0.4887, 0.8387], ["O", 0.9233, 0.9608, 0.7952], ["O", 0.0476, 0.5439, 0.8932], ["Hf", 0.2274, 0.5516, 0.874], ["O", 0.5238, 0.3446, 0.9197], ["O", 0.1261, 0.339, 0.8654], ["O", 0.7722, 0.7133, 0.7552], ["Hf", 0.6685, 0.4953, 0.7288], ["O", 0.5671, 0.0333, 0.844], ["O", 0.2784, 0.2278, 0.8085], ["O", 0.1172, 0.589, 0.8366], ["O", 0.7321, 0.5235, 0.8182], ["O", 0.0907, 0.9534, 0.7031], ["O", 0.6682, 0.3277, 0.6417], ["O", 0.333, 0.6743, 0.9629], ["O", 0.7946, 0.3739, 0.7382], ["Hf", 0.529, 0.1902, 0.6701], ["O", 0.1544, 0.3299, 0.6445], ["O", 0.265, 0.9151, 0.897], ["O", 0.8357, 0.1685, 0.9622], ["O", 0.5522, 0.3084, 0.7056], ["O", 0.4572, 0.0272, 0.7519], ["Hf", 0.5096, 0.1637, 0.9388], ["Hf", 0.7702, 0.374, 0.79], ["Hf", 0.7619, 0.0066, 0.6797], ["O", 0.7857, 0.8242, 0.69], ["Hf", 0.449, 0.9063, 0.8834], ["O", 0.5838, 0.8888, 0.7945], ["Hf", 0.2528, 0.2578, 0.858], ["O", 0.2264, 0.1908, 0.9009], ["O", 0.9534, 0.7415, 0.8611], ["Ca", 0.7721, 0.4968, 0.9311], ["O", 0.4854, 0.9925, 0.643], ["Ca", 0.1681, 0.1502, 0.6727], ["O", 0.3231, 0.6693, 0.7874], ["O", 0.3468, 0.1757, 0.9623], ["Ca", 0.7821, 0.0162, 0.8241], ["O", 0.6668, 0.8211, 0.9632], ["O", 0.4742, 0.3169, 0.8548], ["Ca", 0.9249, 0.9539, 0.7378], ["Ca", 0.551, 0.7482, 0.7461], ["Hf", 0.6208, 0.2493, 0.8579], ["O", 0.4969, 0.0073, 0.9641], ["Hf", 0.486, 0.3885, 0.8077], ["O", 0.3707, 0.5063, 0.9042], ["Hf", 0.5771, 0.6757, 0.6739], ["O", 0.8693, 0.6138, 0.7069], ["O", 0.7237, 0.998, 0.7286], ["O", 0.6648, 0.3153, 0.9642], ["O", 0.3797, 0.0044, 0.6943], ["Ca", 0.6093, 0.5654, 0.8724], ["O", 0.3926, 0.7376, 0.8537], ["Hf", 0.3302, 0.8181, 0.6702], ["O", 0.9949, 0.487, 0.6425], ["Hf", 0.795, 0.7263, 0.7994], ["O", 0.3551, 0.1735, 0.6443], ["Hf", 0.1541, 0.6925, 0.7966], ["O", 0.5839, 0.8777, 0.907], ["O", 0.5609, 0.1283, 0.8965], ["O", 0.1798, 0.3232, 0.9612], ["O", 0.8181, 0.3405, 0.834], ["O", 0.492, 0.7928, 0.692], ["Hf", 0.242, 0.9343, 0.73], ["O", 0.1667, 0.0244, 0.7584], ["O", 0.8369, 0.1611, 0.6428], ["O", 0.3129, 0.7077, 0.9087], ["O", 0.9835, 0.9919, 0.9639], ["O", 0.6041, 0.3945, 0.7685], ["O", 0.7175, 0.1677, 0.7795], ["O", 0.0057, 0.7709, 0.8019], ["Hf", 0.8429, 0.82, 0.9378], ["O", 0.986, 0.7491, 0.9199], ["Hf", 0.5003, 0.0222, 0.7981], ["O", 0.0037, 0.9729, 0.6444], ["Hf", 0.3479, 0.3432, 0.933], ["O", 0.3347, 0.6728, 0.6425], ["O", 0.4833, 0.5111, 0.9627], ["Hf", 0.4934, 0.6992, 0.9323], ["O", 0.7444, 0.4377, 0.881], ["O", 0.6674, 0.8505, 0.6429], ["O", 0.6874, 0.7691, 0.8327], ["O", 0.5448, 0.5709, 0.7124], ["Ca", 0.987, 0.1692, 0.9313], ["Hf", 0.4732, 0.6876, 0.8168], ["O", 0.0616, 0.4456, 0.7055], ["Hf", 0.0056, 0.5617, 0.7289], ["O", 0.1467, 0.7399, 0.6965], ["Hf", 0.1447, 0.7009, 0.9341], ["O", 0.5396, 0.5863, 0.788], ["O", 0.1617, 0.7459, 0.7512], ["O", 0.5064, 0.519, 0.6436], ["O", 0.1257, 0.0412, 0.8483], ["O", 0.6885, 0.1527, 0.6892], ["O", 0.9782, 0.5164, 0.7771], ["Hf", 0.9982, 0.3374, 0.6678], ["O", 0.0103, 0.5324, 0.9607], ["Hf", 0.9797, 0.7846, 0.6739], ["Hf", 0.9303, 0.5481, 0.8582], ["O", 0.5526, 0.2282, 0.8116], ["O", 0.8246, 0.6644, 0.9662], ["O", 0.963, 0.148, 0.691]]}, "definitions": "The barrier for holes is the channel's valence edge less the insulator's, and that for electrons is the insulator's conduction edge less the channel's. By our own rule, the glass's valence edge passes over one filled level for every 20 anions, which in oxides usually puts it 0.2 to 0.7 eV under the highest, and with nitrogen can put it further. Its conduction edge passes over up to as many empty levels that are spread over fewer than ten atoms.", "run_times": ["r²SCAN and HSE06 on the channel's crystal (8 atoms): 8 s on 16 vCPUs (Intel Xeon).", "melt, quench and vibrations of the glass with PET-MAD, 6 runs (98 atoms): 2,226 to 2,984 s each on 4 vCPUs (AMD EPYC).", "r²SCAN relaxation of the glass in the DFT code, 6 runs (98 atoms): 132 to 1,008 s each on 16 vCPUs (AMD EPYC, Intel Xeon).", "levels of the glass in the DFT code, once with HSE06 and twice with dielectric-dependent PBE0, 6 runs (98 atoms): 414 to 530 s each on 16 vCPUs (AMD EPYC).", "melt and quench of the insulator on the channel with PET-MAD, 10 runs (278 atoms): 1,299 to 1,849 s each on 16 vCPUs (AMD EPYC).", "r²SCAN relaxation of the stack in the DFT code, 10 runs (374 atoms): 225 to 592 s each on 16 vCPUs (AMD EPYC, Intel Xeon)."]}